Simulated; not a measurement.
{"formula": "K4Pa3UN8", "space_group": "R-3m", "property": "refractive index and optical absorption", "method": {"name": "r²SCAN by independent particles, moved to HSE06's gap, without excitons, local fields, phonons or spin–orbit coupling", "program": "dft", "known_error": "We have no test on magnets, and in our tests on 54 other crystals with direct gaps over 1.2 eV, it missed the refractive index measured below the gap by 3% on average."}, "notes": ["Spin–orbit coupling, which is left out, splits a partly filled f shell, and may change the gap and this spectrum markedly.", "The onsets share the error of HSE06's gap. We have no test on such magnets, and in our tests on four magnetic dioxides of actinides HSE06 missed the measured gap by 0.3 eV on average.", "The remaining notes are on the crystal's structure and ground state.", "Few compounds of Pa have been made, so a missing competing phase is likelier than usual.", "A partly filled 5f shell has several states in r²SCAN, and a calculation can end in one that is up to 0.1 eV per atom above the lowest, with another gap and another ranking of the magnetic orders. In our tests against measurement, r²SCAN bound U₂N₃ too strongly, by 0.12 to 0.15 eV per atom, though it had UN's formation energy right.", "The ground state's moments on uranium are the spins alone, without the orbital moments that spin–orbit coupling brings. The real moments on uranium, and their order, may be quite different, or they may vanish.", "r²SCAN puts the filled 5f levels of uranium too high and the empty ones too low, so the real gap may be much wider than r²SCAN's.", "With spin–orbit coupling a gap in r²SCAN is usually too narrow, so it needn't be nearer the real one than the gap without.", "r²SCAN can choose the wrong magnetic order, or give one to a crystal that really has none."], "caution": "Some of these results are doubtful; see the notes after them.", "values": {"refractive_index_at_long_wavelengths": 2.26, "electronic_permittivity": 5.09, "refractive_index_at_589_nm": 2.34, "refractive_index_at_589_nm_by_polarisation": {"across c": 2.45, "along c": 2.08}, "birefringence_at_long_wavelengths": 0.335, "birefringence_at_589_nm": 0.376, "abbe_number": 21, "onset_of_direct_absorption_at_1_per_μm_eV": 3.12, "onset_above_band_gap_eV": 0.06, "onset_of_direct_absorption_at_10_per_μm_eV": 4.78, "direct_absorption_at_589_nm_per_μm": 0, "efficiency_of_an_ideal_solar_cell_0.5_μm_thick_by_direct_absorption_percent": 2.8}, "structure": {"cell": {"a": 7.17, "c": 19.137}, "sites": [["K", "3a", 0, 0, 0], ["K", "9e", 0.5, 0, 0], ["Pa", "9d", 0.5, 0, 0.5], ["U", "3b", 0, 0, 0.5], ["N", "6c", 0, 0, 0.2202], ["N", "18h", 0.1652, 0.8348, 0.5537]], "relaxed_in": "r²SCAN", "starting_structure": "a calculated one from the Alexandria database"}, "ground_state": {"method": "r²SCAN", "program": "dft", "energy_above_hull_meV_per_atom": 0, "magnetic_order": "antiferromagnetic"}, "notes_on_the_results": {"notes": ["Every transition is moved up by 1.89 eV, which makes the least direct gap 3.12 eV, as in HSE06. The band gap in HSE06 is 3.06 eV, and without phonons nothing is absorbed between the two. The calculated cell, of 32 atoms, is nearly 8 copies of a smaller one, whose bands it folds together, so the least direct gap here may be an indirect gap of that smaller cell.", "The transition across r²SCAN's least direct gap is forbidden or nearly so: its Kane energy 2|p|²/m is under 0.01 eV. The first transition at that point whose mean Kane energy is 1 eV or more lies 2.24 eV higher.", "The polarisations' onsets lie close together: their spread, from where one reaches 1 per μm to where all do, is 0.02 eV.", "Up to 10 eV, the mean ε₂, smoothed by 0.1 eV, has peaks of 0.45 at 3.3 eV and 7.6 at 5.9 eV.", "Sunlight (AM1.5G) offers 1.5 mA/cm² above the band gap of 3.06 eV, of which a film 500 nm thick on a mirror, with no reflection at its front, absorbs 1.1 by direct transitions. With only the radiative loss of a perfect absorber with that gap, a film's efficiency would be 2.8%. That is as uncertain as the absorption near the edge.", "The shift exceeds the gap that it corrects, so the strength of the absorption near the edge is uncertain. Where that absorption is strong, the index is uncertain too, even at long wavelengths. In a magnet one shift for all transitions is crude, and those within an ion's own shell, which colour many such crystals, are missing. With Pa and uranium, spin–orbit coupling could lower the edge by anything from almost nothing to about 1.2 eV, and no value from this spectrum is corrected for that. If p, d or f levels of Pa and uranium form a band edge, spin–orbit coupling mixes them, which can brighten a weak or forbidden transition, though not one that parity forbids. r²SCAN misplaces the f levels of Pa and uranium, so the transitions from or to them are unreliable.", "The order of its spins splits polarisations that the given structure makes alike, so the spread of the onsets is unsure, and the birefringence may owe something to that order.", "The remaining notes are on the crystal's structure and ground state.", "The spins lie 7.2 Å or more apart and hardly couple, so they would be paramagnetic at all but the lowest temperatures."]}, "run_times": {"this_property": ["HSE06 single point with band energies, 2 runs (32 atoms, 18 k-points, bands at 7 k-points, spin-polarised): 11 to 24 min each on 32 vCPUs (Intel Xeon).", "PBEsol+U single point, 2 runs (32 atoms, 4 k-points, spin-polarised): 27 to 47 s each on 4 vCPUs.", "PBEsol+U search for the lowest filling of the orbitals (32 atoms, 4 k-points, spin-polarised, light settings): 49 s on 4 vCPUs (AMD EPYC).", "r²SCAN single point with independent-particle optics, 2 runs (32 atoms, 100 k-points, spin-polarised): 58 s (1 k-point for the optics, 140 empty bands) and 3.5 h (209 empty bands, k·p interpolation between the k-points) on 16 vCPUs.", "Together these used 75 vCPU-hours."]}}